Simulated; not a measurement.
{"formula": "In2Si2O7", "space_group": "Fd-3m", "property": "band gap", "method": {"name": "HSE06, without phonons or spin–orbit coupling, but for the values that name the coupling", "program": "dft", "known_error": "In our tests on 31 oxides and halides of Zn, Cd, Ga, In, Ge, Sn or Sb, HSE06's gap was nearly always narrower than the measured one, by 0.55 eV on average."}, "notes": ["The remaining notes are on the crystal's structure and ground state.", "A real form can lie above another if it is made at high pressure or temperature. DFT can also misrank two forms, as r²SCAN puts rutile above anatase, and hcp Co above bcc."], "caution": "The crystal's structure or ground state is in some doubt; see the notes after the results.", "structure": {"origin_choice": 2, "cell": {"a": 9.432}, "sites": [["In", "16c", 0, 0, 0], ["Si", "16d", 0.5, 0.5, 0.5], ["O", "8a", 0.125, 0.125, 0.125], ["O", "48f", 0.4289, 0.125, 0.125]], "relaxed_in": "r²SCAN", "starting_structure": "a measured one from the Crystallography Open Database"}, "values": {"band_gap_eV": 3.71, "gap_type": "indirect", "valence_top_at": "X", "conduction_bottom_at": "Γ", "least_direct_gap_eV": 4.22, "least_direct_gap_at": "Γ", "band_gap_with_spin_orbit_eV": 3.71}, "ground_state": {"method": "r²SCAN", "program": "dft", "energy_above_hull_meV_per_atom": 113, "band_gap_eV": 2.67, "magnetic_order": "none"}, "notes_on_the_results": {"notes": ["Spin–orbit coupling doesn't change the gap in r²SCAN on this structure, and so is taken not to change HSE06's.", "The remaining notes are on the crystal's structure and ground state.", "The crystal lies 113 meV per atom above another structure of this formula, a measured one (COD 8101227) in space group C2/m."]}, "run_times": {"this_property": ["HSE06 single point with band energies (22 atoms, 4×4×4 k-mesh, bands at 1 k-point): 19 s on 16 vCPUs (AMD EPYC).", "r²SCAN+SOC single point with band energies (22 atoms, 4×4×4 k-mesh, with a search for the band edges): 66 s on 16 vCPUs (AMD EPYC).", "Together these used 23 vCPU-minutes.", "Of these, the runs added for a study of the band edges with spin–orbit coupling used 18 vCPU-minutes."]}}